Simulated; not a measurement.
{"formula": "Sr2IrPtSn4", "space_group": "Amm2", "property": "Bader charges", "method": {"name": "r²SCAN, with Bader's analysis of the density", "program": "our DFT code", "known_error": "In our tests on over 100 crystals, our DFT code's and VASP's mean charges of an element differed by 0.01 e in the median, and by about 0.3 e at most, in perchlorates, where our DFT code's match a calculation with all the electrons."}, "notes": ["A Bader charge is not an oxidation state: in a salt it's usually smaller, and in an alloy it also counts how the atoms share the space.", "Our own script averages the atoms' charges, and gives any maximum of the density on a bond between two like atoms of a non-metal or metalloid to those atoms.", "Electrons between the atoms, as in an electride, count as an atom's unless the density has a maximum there.", "The values leave out spin–orbit coupling."], "structure": {"cell": {"a": 7.682, "b": 4.379, "c": 11.795}, "sites": [["Sr", "2a", 0, 0, 0], ["Sr", "2b", 0.5, 0, 0.1202], ["Ir", "2a", 0, 0, 0.2726], ["Pt", "2b", 0.5, 0, 0.8462], ["Sn", "4c", 0.1983, 0, 0.7151], ["Sn", "4c", 0.2955, 0, 0.4049]], "relaxed_in": "r²SCAN", "starting_structure": "a calculated one from the Open Quantum Materials Database"}, "values": {"mean_charges_e": {"Sr": 1.37, "Ir": -1.49, "Pt": -1.47, "Sn": 0.05}, "mean_basin_volumes_Å3": {"Sr": 19.6, "Ir": 26.6, "Pt": 26.8, "Sn": 26.4}}, "ground_state": {"method": "r²SCAN", "program": "our DFT code", "energy_above_hull_meV_per_atom": 9, "magnetic_order": "none"}, "run_times": {"this_property": ["Our DFT code, r²SCAN single point with Bader charges (8 atoms, 540 k-points): 41 s on 4 vCPUs (AMD EPYC)."]}}